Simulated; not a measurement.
{"formula": "BaAuBi3", "space_group": "Pmn2_1", "property": "relaxed structure and formation energy", "method": {"name": "r²SCAN+rVV10", "program": "dft"}, "notes": ["The values with spin–orbit coupling rest on a further run, with no atom moved. All the others leave it out.", "The hull is built from a list of measured and predicted phases of these elements, in the same method. Most of those were relaxed by a learned potential and then loosely by DFT, which in a few left the potential's cell as it was.", "In our tests the cohesive energies of 22 transition metals missed by 0.4 eV per atom on average, and a compound carries its elements' errors in proportion.", "Without spin–orbit coupling, which lowers free atoms of Tl, Pb, Bi and Po, the cohesive energy is too high.", "The states at the Fermi level are averaged over about 0.1 eV.", "A label such as Bi1 counts that element's sites, in the structure's order.", "The formation energy is relative to bcc Ba, fcc Au and rhombohedral Bi.", "Our list of phases has no other structure of this formula, so none was compared."], "values": {"formation_energy_eV_per_atom": -0.453, "energy_above_hull_meV_per_atom": 98, "cohesive_energy_eV_per_atom": 3.19, "band_gap_eV": 0.0, "states_at_fermi_level_per_eV_per_atom": 0.41, "unenhanced_sommerfeld_coefficient_mJ_per_K2_per_mol_of_atoms": 0.97, "density_g_per_cm3": 9.88, "volume_Å3_per_atom": 32.32, "magnetic_order": "none", "formation_energy_with_spin_orbit_eV_per_atom": -0.451, "band_gap_with_spin_orbit_eV": 0.0, "states_at_fermi_level_with_spin_orbit_per_eV_per_atom": 0.43, "dimensions_of_bonding": 3, "is_polar": true, "nearest_neighbours_Å": {"Au–Bi": 2.82, "Ba–Bi": 3.46}, "neighbours": {"Ba": "11 Bi at 3.46 to 4.08 Å and 3 Au (1 at 3.48 and 2 at 3.73 Å) [1 more Bi at 4.84 Å]", "Au": "5 Bi (1 at 2.82, 2 at 2.97 and 2 at 3.02 Å) and 3 Ba (1 at 3.48 and 2 at 3.73 Å)", "Bi1": "1 Au at 2.82 Å, 4 Bi (2 at 3.30 and 2 at 3.33 Å) and 3 Ba (1 at 3.46 and 2 at 3.65 Å)", "Bi2": "2 Au at 2.97 and 3.02 Å, 4 Bi at 3.30 to 3.45 Å and 4 Ba at 3.70 to 4.08 Å"}, "lowest_mixture_of_other_formulas": [{"formula": "BaAuBi", "space_group": "P6_3/mmc", "share_of_atoms": 0.6, "formation_energy_eV_per_atom": -0.918}, {"formula": "Bi", "share_of_atoms": 0.4}], "energy_above_that_mixture_meV_per_atom": 98}, "structure": {"cell": {"a": 6.807, "b": 6.961, "c": 6.82}, "sites": [["Ba", "2a", 0, 0.2391, 0], ["Au", "2a", 0, 0.6183, 0.3318], ["Bi", "2a", 0, 0.9052, 0.6233], ["Bi", "4b", 0.2463, 0.2914, 0.4895]], "relaxed_in": "r²SCAN+rVV10", "before_relaxation": {"source": "a calculated one from the Alexandria database", "space_group": "Pmn2_1", "cell": {"a": 6.896, "b": 7.109, "c": 6.922}, "sites": [["Ba", "2a", 0, 0.2439, 0], ["Au", "2a", 0, 0.6061, 0.3405], ["Bi", "2a", 0, 0.8988, 0.6303], ["Bi", "4b", 0.2487, 0.2858, 0.4955]]}}, "notes_on_the_results": {"notes": ["DFT reaches this structure both by itself and after a learned potential has taken the relaxation's first steps. No distortion of lower symmetry was looked for, except any that an order of spins or orbitals brings, so the crystal may be unstable against one.", "No moments survive from a start with parallel spins."], "on_the_method": {"known_error": "On compounds with a large volume per atom in our tests, it missed measured formation enthalpies by 0.06 eV per atom and volumes by 1.7% on average. Its competing phases and elements may have used any of our builds. Put on one zero, their energies agreed within 0.13 meV per atom in nine of ten, but about one magnetic run in fifty ended in another state."}}, "run_times": {"relaxation_and_ground_state": ["The learned potential PET-MAD, first guess at the structure, which DFT may not use (10 atoms): 15 s on 4 vCPUs (AMD EPYC).", "r²SCAN+rVV10 single point, 3 runs (10 atoms): from 16 s (96 k-points, light settings) to 20 s (36 k-points, spin-polarised) on 4 vCPUs, summing to 55 s.", "r²SCAN+rVV10 single point, 2 runs (10 atoms): 8 s (96 k-points, spin-polarised, light settings) and 12 s (250 k-points) on 16 vCPUs.", "r²SCAN+rVV10 relaxation, 2 runs (10 atoms): 15 s (54 k-points, 7 steps) and 18 s (128 k-points, 6 steps) on 16 vCPUs (AMD EPYC).", "r²SCAN+rVV10 single point with band energies (10 atoms, 128 k-points, bands at 143 k-points): 26 s on 16 vCPUs (AMD EPYC).", "r²SCAN+rVV10 single point with density of states (10 atoms, 54 k-points, 432-point k-mesh for the density of states): 16 s on 16 vCPUs (AMD EPYC).", "r²SCAN+rVV10+SOC single point with density of states (10 atoms, 54 k-points, 432-point k-mesh for the density of states): 36 s on 16 vCPUs (AMD EPYC).", "Together these used 40 vCPU-minutes."]}}